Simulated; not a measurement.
{"formula": "Sc2IrGa", "space_group": "Fm-3m", "property": "relaxed structure and formation energy", "method": {"name": "r²SCAN", "program": "dft", "known_error": "On alloys and other crystals with few anions or none in our tests, it missed measured formation enthalpies by 0.05 eV per atom and volumes by 1.5% on average. Its competing phases and elements may have used any of our builds. Put on one zero, their energies agreed within 0.13 meV per atom in nine of ten, but about one magnetic run in fifty ended in another state."}, "notes": ["A learned potential took the relaxation's first steps, and DFT finished it. No distortion of lower symmetry was looked for, except any that an order of spins or orbitals brings, so the crystal may be unstable against one.", "The values with spin–orbit coupling rest on a further run, with no atom moved. All the others leave it out.", "The hull is built from a list of measured and predicted phases of these elements, in the same method. Most of those were relaxed by a learned potential and then loosely by DFT, which in a few left the potential's cell as it was.", "In our tests the cohesive energies of 22 transition metals missed by 0.4 eV per atom on average, and a compound carries its elements' errors in proportion.", "The states at the Fermi level are averaged over about 0.1 eV.", "The formation energy is relative to hcp Sc (ferromagnetic in r²SCAN, unlike the real metal; the moments lower that metal by about 40 meV per Sc atom), fcc Ir and α-Ga.", "The relaxed crystal is itself among the listed phases, one from the Materials Project."], "caution": "Some of these results are doubtful; see the notes after them.", "structure": {"cell": {"a": 6.548}, "sites": [["Sc", "8c", 0.25, 0.25, 0.25], ["Ir", "4a", 0, 0, 0], ["Ga", "4b", 0.5, 0.5, 0.5]], "relaxed_in": "r²SCAN", "before_relaxation": {"source": "a calculated one from the Alexandria database", "space_group": "Fm-3m", "cell": {"a": 6.584}, "sites": [["Sc", "8c", 0.25, 0.25, 0.25], ["Ir", "4a", 0, 0, 0], ["Ga", "4b", 0.5, 0.5, 0.5]]}}, "values": {"formation_energy_eV_per_atom": -0.863, "energy_above_hull_meV_per_atom": 39, "cohesive_energy_eV_per_atom": 5.37, "band_gap_eV": 0.0, "states_at_fermi_level_per_eV_per_atom": 0.44, "unenhanced_sommerfeld_coefficient_mJ_per_K2_per_mol_of_atoms": 1.04, "density_g_per_cm3": 8.32, "volume_Å3_per_atom": 17.55, "magnetic_order": "none", "formation_energy_with_spin_orbit_eV_per_atom": -0.858, "band_gap_with_spin_orbit_eV": 0.0, "states_at_fermi_level_with_spin_orbit_per_eV_per_atom": 0.42, "dimensions_of_bonding": 3, "is_polar": false, "nearest_neighbours_Å": {"Sc–Ga": 2.84, "Sc–Ir": 2.84}, "neighbours": {"Sc": "4 Ir at 2.84 Å, 4 Ga at 2.84 Å and 6 Sc at 3.27 Å", "Ir": "8 Sc at 2.84 Å and 6 Ga at 3.27 Å", "Ga": "8 Sc at 2.84 Å and 6 Ir at 3.27 Å"}, "lowest_mixture_of_other_formulas": [{"formula": "ScGa", "space_group": "Cmcm", "share_of_atoms": 0.5, "formation_energy_eV_per_atom": -0.683, "structure_is_from": "the Materials Project"}, {"formula": "ScIr", "space_group": "Pm-3m", "share_of_atoms": 0.5, "formation_energy_eV_per_atom": -1.122, "structure_is_from": "the Materials Project"}], "energy_above_that_mixture_meV_per_atom": 39}, "notes_on_the_results": {"notes": ["Another structure of this formula, one from OQMD in space group P4/mmm, lies 24 meV per atom below the crystal. That structure has a formation energy of −0.888 eV per atom and 17.7 Å³ per atom, and is listed with 4 atoms in its primitive cell. On its own mesh of k-points, that structure's gap is zero in r²SCAN.", "No lower state came from starting with parallel or opposed spins."]}, "run_times": {"relaxation_and_ground_state": ["The learned potential PET-MAD, first guess at the structure, which DFT may not use (4 atoms): 10 s on 4 vCPUs (Intel Xeon).", "r²SCAN single point, 8 runs: from 5 s (4 atoms, 432 k-points, light settings) to 15 s (8 atoms, 256 k-points, spin-polarised, light settings) on 4 vCPUs (Intel Xeon), summing to 68 s.", "r²SCAN relaxation, 2 runs (4 atoms, 4 steps): 9 s (8×8×8 k-mesh) and 13 s (14×14×14 k-mesh) on 4 vCPUs (Intel Xeon).", "r²SCAN single point with band energies (4 atoms, 9×9×9 k-mesh, bands at 108 k-points): 8 s on 4 vCPUs (Intel Xeon).", "r²SCAN single point with density of states (4 atoms, 2,000 k-points): 11 s on 4 vCPUs (Intel Xeon).", "r²SCAN+SOC single point with density of states (4 atoms, 2,000 k-points): 14 s on 16 vCPUs (Intel Xeon).", "Together these used 12 vCPU-minutes."]}}